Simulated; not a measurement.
{"series": "Guests making the same hops into vacancies of amorphous Co₅₀Ti₅₀: hop 1, between sites of Co", "what_changes": "the guest", "about": "These values are gathered from the members' own records, and the series may have further members that aren't given here. A pair of members is compared in the methods that have both. The methods disagree on it if two put it in opposite orders, each by more than any stated margin, and it's otherwise too close to tell if one is within that margin. Signs are counted likewise. A percentage is null where the mean size is within the margin. Agreement between methods doesn't show that they're right.", "quantities": [{"quantity": "the energy of putting the guest on that site, against both elements, in eV", "methods_and_checks": ["Plane-wave PAW DFT, on paths that a learned potential proposed, in cells of 100 to 120 atoms that learned potentials quenched. The other methods are single points on them, and PBEsol's and RPBE's are scaled to their own volumes. This missed its check. In 14 cases in glasses of metals alone, changes between guests in the main method's mean activation over the host's own atom were set against those in measured activation energies of diffusion (Hahn et al., 1987; Dörner and Mehrer, 1991; Sharma et al., 1994; Faupel et al., 2003). They were off by a mean of 0.28 eV, or 99% of their measured size, and 3 of the 6 over 0.3 eV had the right sign. No barrier, binding, substitution energy or vacancy's energy was checked by itself. Sites differ, and one guest's barriers in one host scatter by a median 60% of their mean."], "members": [{"member": "Li"}, {"member": "Be"}, {"member": "B"}, {"member": "Na"}, {"member": "Mg"}, {"member": "Al"}, {"member": "Si"}, {"member": "K"}, {"member": "Ti"}, {"member": "V"}, {"member": "Cr"}, {"member": "Mn"}, {"member": "Fe"}, {"member": "Cu"}, {"member": "Zn"}, {"member": "Ga"}, {"member": "Ge"}, {"member": "Y"}, {"member": "Zr"}, {"member": "Mo"}, {"member": "Ru"}, {"member": "Rh"}, {"member": "Pd"}, {"member": "Ag"}, {"member": "Sn"}, {"member": "Sb"}, {"member": "La"}, {"member": "Hf"}, {"member": "Ta"}, {"member": "W"}, {"member": "Re"}, {"member": "Ir"}, {"member": "Pt"}, {"member": "Au"}, {"member": "Bi"}]}, {"quantity": "the guest's binding to the vacancy, positive where they attract, in eV", "methods_and_checks": ["Plane-wave PAW DFT, on paths that a learned potential proposed, in cells of 100 to 120 atoms that learned potentials quenched. The other methods are single points on them, and PBEsol's and RPBE's are scaled to their own volumes. This missed its check. In 14 cases in glasses of metals alone, changes between guests in the main method's mean activation over the host's own atom were set against those in measured activation energies of diffusion (Hahn et al., 1987; Dörner and Mehrer, 1991; Sharma et al., 1994; Faupel et al., 2003). They were off by a mean of 0.28 eV, or 99% of their measured size, and 3 of the 6 over 0.3 eV had the right sign. No barrier, binding, substitution energy or vacancy's energy was checked by itself. Sites differ, and one guest's barriers in one host scatter by a median 60% of their mean."], "members": [{"member": "Li"}, {"member": "Be"}, {"member": "B"}, {"member": "Na"}, {"member": "Mg"}, {"member": "Al"}, {"member": "Si"}, {"member": "K"}, {"member": "Ti"}, {"member": "V"}, {"member": "Cr"}, {"member": "Mn"}, {"member": "Fe"}, {"member": "Cu"}, {"member": "Zn"}, {"member": "Ga"}, {"member": "Ge"}, {"member": "Y"}, {"member": "Zr"}, {"member": "Mo"}, {"member": "Ru"}, {"member": "Rh"}, {"member": "Pd"}, {"member": "Ag"}, {"member": "Sn"}, {"member": "Sb"}, {"member": "La"}, {"member": "Hf"}, {"member": "Ta"}, {"member": "W"}, {"member": "Re"}, {"member": "Ir"}, {"member": "Pt"}, {"member": "Au"}, {"member": "Bi"}]}, {"quantity": "the hop's barrier, in eV", "methods_and_checks": ["Plane-wave PAW DFT, on paths that a learned potential proposed, in cells of 100 to 120 atoms that learned potentials quenched. The other methods are single points on them, and PBEsol's and RPBE's are scaled to their own volumes. This missed its check. In 14 cases in glasses of metals alone, changes between guests in the main method's mean activation over the host's own atom were set against those in measured activation energies of diffusion (Hahn et al., 1987; Dörner and Mehrer, 1991; Sharma et al., 1994; Faupel et al., 2003). They were off by a mean of 0.28 eV, or 99% of their measured size, and 3 of the 6 over 0.3 eV had the right sign. No barrier, binding, substitution energy or vacancy's energy was checked by itself. Sites differ, and one guest's barriers in one host scatter by a median 60% of their mean."], "members": [{"member": "Li"}, {"member": "Be"}, {"member": "B"}, {"member": "Na"}, {"member": "Mg"}, {"member": "Al"}, {"member": "Si"}, {"member": "K"}, {"member": "Ti"}, {"member": "V"}, {"member": "Cr"}, {"member": "Mn"}, {"member": "Fe"}, {"member": "Co"}, {"member": "Cu"}, {"member": "Zn"}, {"member": "Ga"}, {"member": "Ge"}, {"member": "Y"}, {"member": "Zr"}, {"member": "Mo"}, {"member": "Ru"}, {"member": "Rh"}, {"member": "Pd"}, {"member": "Ag"}, {"member": "Sn"}, {"member": "Sb"}, {"member": "La"}, {"member": "Hf"}, {"member": "Ta"}, {"member": "W"}, {"member": "Re"}, {"member": "Ir"}, {"member": "Pt"}, {"member": "Au"}, {"member": "Bi"}]}, {"quantity": "the energy of forming the vacancy beside the guest and making the hop, over that for the host's own atom, in eV", "methods_and_checks": ["Plane-wave PAW DFT, on paths that a learned potential proposed, in cells of 100 to 120 atoms that learned potentials quenched. The other methods are single points on them, and PBEsol's and RPBE's are scaled to their own volumes. This missed its check. In 14 cases in glasses of metals alone, changes between guests in the main method's mean activation over the host's own atom were set against those in measured activation energies of diffusion (Hahn et al., 1987; Dörner and Mehrer, 1991; Sharma et al., 1994; Faupel et al., 2003). They were off by a mean of 0.28 eV, or 99% of their measured size, and 3 of the 6 over 0.3 eV had the right sign. No barrier, binding, substitution energy or vacancy's energy was checked by itself. Sites differ, and one guest's barriers in one host scatter by a median 60% of their mean."], "members": [{"member": "Li"}, {"member": "Be"}, {"member": "B"}, {"member": "Na"}, {"member": "Mg"}, {"member": "Al"}, {"member": "Si"}, {"member": "K"}, {"member": "Ti"}, {"member": "V"}, {"member": "Cr"}, {"member": "Mn"}, {"member": "Fe"}, {"member": "Cu"}, {"member": "Zn"}, {"member": "Ga"}, {"member": "Ge"}, {"member": "Y"}, {"member": "Zr"}, {"member": "Mo"}, {"member": "Ru"}, {"member": "Rh"}, {"member": "Pd"}, {"member": "Ag"}, {"member": "Sn"}, {"member": "Sb"}, {"member": "La"}, {"member": "Hf"}, {"member": "Ta"}, {"member": "W"}, {"member": "Re"}, {"member": "Ir"}, {"member": "Pt"}, {"member": "Au"}, {"member": "Bi"}]}]}